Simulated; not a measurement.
{"formula": "CdSiO3", "space_group": "P2_1/c", "property": "relaxed structure and ground state", "method": {"name": "vdW-DF-cx", "program": "VASP 6.6.1", "in_general": "The crystal is relaxed with density functional theory in VASP, a plane-wave PAW code, using vdW-DF-cx, a nonlocal van der Waals functional, with spin. DFT starts from a learned potential's guess (PET-MAD or PET-OMat) where that lies near the starting structure, and from the starting structure too where the guess goes far. A few collinear magnetic orders are tried wherever a moment survives, and the relaxation keeps the starting symmetry unless such an order lowers it. All this is at 0 K, for perfectly ordered crystals, without zero-point energy, spin–orbit coupling or a Hubbard U. VASP gives the energies, forces and stresses, and our own optimiser moves the atoms and the cell, with the stress corrected for the finite cutoff."}, "values": {"volume_Å3_per_atom": 12.75, "density_g_per_cm3": 4.91, "formation_energy_eV_per_atom": -2.189, "band_gap_eV": 2.69, "least_direct_gap_eV": 2.73, "magnetic_order": "none"}, "structure": {"cell": {"a": 6.98, "b": 7.299, "c": 15.073, "beta": 94.74}, "sites": [["Cd", "4e", 0.0094, 0.1243, 0.2483], ["Cd", "4e", 0.2498, 0.6283, 0.5999], ["Cd", "4e", 0.2524, 0.1207, 0.6015], ["Si", "4e", 0.2392, 0.1615, 0.9105], ["Si", "4e", 0.2396, 0.5885, 0.9108], ["Si", "4e", 0.4553, 0.6242, 0.3006], ["O", "4e", 0.0427, 0.1249, 0.8456], ["O", "4e", 0.042, 0.6274, 0.8475], ["O", "4e", 0.2238, 0.119, 0.0144], ["O", "4e", 0.2262, 0.6291, 0.0156], ["O", "4e", 0.3046, 0.1246, 0.402], ["O", "4e", 0.3048, 0.625, 0.2125], ["O", "4e", 0.3141, 0.1261, 0.2055], ["O", "4e", 0.4174, 0.6975, 0.8669], ["O", "4e", 0.4181, 0.0552, 0.8656]], "relaxed_in": "vdW-DF-cx", "starting_structure": "a measured one from the Crystallography Open Database", "before_relaxation": {"space_group": "P2_1/c", "cell": {"a": 6.946, "b": 7.256, "c": 15.07, "beta": 94.79}, "sites": [["Cd", "4e", 0.0123, 0.1239, 0.2485], ["Cd", "4e", 0.2496, 0.6279, 0.5987], ["Cd", "4e", 0.2537, 0.1199, 0.6015], ["Si", "4e", 0.2385, 0.1612, 0.9101], ["Si", "4e", 0.2394, 0.5902, 0.9106], ["Si", "4e", 0.4539, 0.6233, 0.3014], ["O", "4e", 0.0431, 0.1232, 0.8463], ["O", "4e", 0.0428, 0.6305, 0.8491], ["O", "4e", 0.2259, 0.1201, 0.0132], ["O", "4e", 0.2314, 0.6289, 0.0148], ["O", "4e", 0.2977, 0.1239, 0.4004], ["O", "4e", 0.3046, 0.6241, 0.2141], ["O", "4e", 0.3173, 0.1255, 0.2045], ["O", "4e", 0.4158, 0.6982, 0.8667], ["O", "4e", 0.4167, 0.0551, 0.8659]]}}, "measured": ["Measured at an unlisted temperature: a = 6.946 Å, b = 7.256 Å, c = 15.070 Å and β = 94.79° (Weil, Acta Crystallographica E, 2005; COD 2206022). The relaxed volume is 1.1% larger. In the measured cell, the relaxed fractional coordinates put every atom within 0.06 Å of its measured place."], "notes_on_the_results": {"notes": ["Relaxed CdSiO₃: space group P2_1/c, 60 atoms in the primitive cell, 12.75 Å³ per atom, 4.91 g/cm³", "Neighbours: Cd1, Cd2 and Cd3 have 6 O at 2.18 to 2.48 Å [CdO₆ octahedron, uneven bonds, angles 65 to 110°; more O from 2.97 Å]. Si1, Si2 and Si3 have 4 O at 1.61 to 1.67 Å [SiO₄ tetrahedron, angles 101 to 122°]. O1, O2, O6 and O7 have 1 Si at 1.62 to 1.64 Å and 3 Cd at 2.25 to 2.48 Å. O3 and O4 have 1 Si at 1.61 to 1.62 Å and 2 Cd at 2.18 to 2.31 Å. O5 has 2 Si at 1.63 Å (146° apart). O8 and O9 have 2 Si at 1.66 to 1.67 Å (140° apart) and 1 Cd at 2.38 to 2.39 Å. The shortest Cd–Si distance is 3.05 Å, Si–Si 3.12 Å and Cd–Cd 3.44 Å.", "Formation energy: −2.189 eV per atom, from hcp Cd (space group P6_3/mmc), Si (space group Fd-3m) and O₂ molecules.", "Magnetism: no moments survive from a start with parallel spins.", "Band gap (vdW-DF-cx): 2.69 eV, indirect, from a point near k = (0.46, 0, 0.37) to Γ. The least direct gap is 2.73 eV, at Γ. Here k is in the reciprocal axes of the conventional cell."]}, "run_times": {"this_calculation": ["The learned potential PET-MAD, first guess at the structure, which DFT may not use (60 atoms): 13 s on 4 vCPUs (Intel Xeon).", "VASP, vdW-DF-cx single point, 2 runs (60 atoms): 6.9 min (8 k-points, spin-polarised, light settings) and 12 min (32 k-points) on 32 vCPUs (Intel Xeon).", "The learned potential PET-OMat, finite-difference Hessian to precondition DFT's relaxation (60 atoms): 17 s on 4 vCPUs (Intel Xeon).", "VASP, vdW-DF-cx relaxation (60 atoms, 8 k-points, 3 steps): 14 min on 32 vCPUs (AMD EPYC).", "VASP, vdW-DF-cx single point with band energies (60 atoms, 18 k-points, bands at 97 k-points): 37 min on 32 vCPUs (Intel Xeon).", "Together these used 37 vCPU-hours."]}}